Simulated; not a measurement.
{"formula": "Ti5Sn3P", "space_group": "P6_3/mcm", "property": "electric field gradients and quadrupole couplings", "method": {"name": "r²SCAN", "program": "dft", "known_error": "In our tests on 74 crystals, 83 quadrupole couplings of various elements lay typically 10% from the measured ones, and within 25% four times in five, though small ones can be far off."}, "notes": ["The gradients are for atoms at rest. Vzz is the tensor's principal value of largest size. A coupling is the size of eQVzz/h, for the isotope's tabulated quadrupole moment Q (Stone, IAEA, INDC(NDS)-0833, 2021). A site's number counts its element's sites in the structure's order.", "Spin–orbit coupling is left out, which can move the gradients at and beside Sn. In our tests it moved some heavy elements' by next to nothing, and Bi's in Bi₂Se₃ by over half."], "caution": "Some of these results are doubtful; see the notes after them.", "structure": {"cell": {"a": 8.157, "c": 5.553}, "sites": [["Ti", "4d", "1/3", "2/3", 0], ["Ti", "6g", 0.2486, 0, 0.25], ["Sn", "6g", 0.5997, 0, 0.25], ["P", "2b", 0, 0, 0]], "relaxed_in": "r²SCAN", "starting_structure": "a guess, made by putting other elements into another crystal's structure, and relaxing or resizing it with learned potentials"}, "values": {"sites": {"Ti1": {"Vzz_1e21_V_per_m2": -3.37, "asymmetry": 0.0, "Vzz_axis": "along c (towards a neighbouring Ti)", "isotope": "49Ti", "quadrupole_coupling_size_MHz": 20.1, "highest_NQR_line_MHz": 4.31}, "Ti2": {"Vzz_1e21_V_per_m2": -1.36, "asymmetry": 0.05, "Vzz_axis": "at right angles to c", "isotope": "49Ti", "quadrupole_coupling_size_MHz": 8.15, "highest_NQR_line_MHz": 1.75}, "Sn": {"Vzz_1e21_V_per_m2": -14.2, "asymmetry": 0.75}, "P": {"Vzz_1e21_V_per_m2": 4.41, "asymmetry": 0.0}}}, "ground_state": {"method": "r²SCAN", "program": "dft", "energy_above_hull_meV_per_atom": 0, "magnetic_order": "none"}, "notes_on_the_results": {"notes": ["At Sn and P, a coarser mesh of k-points may change the gradient by up to a quarter, or by 0.04 × 10²¹ V/m² where it is small."]}, "run_times": {"this_property": ["r²SCAN single point with electric field gradients (18 atoms, 768 k-points): 20 s on 16 vCPUs (AMD EPYC).", "r²SCAN single point with electric field gradients (18 atoms, 324 k-points): 27 s on 4 vCPUs (AMD EPYC).", "Together these used 7.1 vCPU-minutes."]}}